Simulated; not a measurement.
{"formula": "AgZnGaTe3", "space_group": "Cm", "property": "point defect", "of": {"defect": "Zn vacancy"}, "method": {"name": "HSE06 supercell at one k-point, with the atoms held where r²SCAN+rVV10 left them after a search in PBEsol, and corrected for its size", "program": "VASP 6.6.1, with our DFT code for the band gap and the permittivities, and pydefect 0.10.1 for the correction", "known_error": "This sort of defect wasn't checked systematically, but donors' levels deeper than 0.1 eV were 0.3 eV from measured ones on average, and anion vacancies' 0.5 eV."}, "notes": ["The remaining notes are on the crystal's structure and ground state.", "r²SCAN+rVV10 puts Cu's and Ag's filled d levels too high, so such a compound's gap is typically 0.6 to 1.1 eV too narrow, and can close.", "With spin–orbit coupling a gap in r²SCAN+rVV10 is usually too narrow, so it needn't be nearer the real one than the gap without."], "caution": "Some of these results are doubtful; see the notes after them.", "values": {"stable_charges": null, "transition_levels": null}, "structure": {"cell": {"a": 14.475, "b": 4.325, "c": 6.264, "beta": 115.54}, "sites": [["Ag", "2a", 0, 0, 0], ["Zn", "2a", 0.3327, 0, 0.3272], ["Ga", "2a", 0.6645, 0, 0.6748], ["Te", "2a", 0.1719, 0, 0.4286], ["Te", "2a", 0.4971, 0, 0.7254], ["Te", "2a", 0.8269, 0, 0.0819]], "relaxed_in": "r²SCAN+rVV10", "starting_structure": "a calculated one, made by putting other elements into a structure from the Materials Project or the Crystallography Open Database and relaxing it with the learned potential PET-OMat"}, "ground_state": {"method": "r²SCAN+rVV10", "program": "our DFT code", "energy_above_hull_meV_per_atom": 17, "magnetic_order": "none"}, "notes_on_the_results": {"notes": ["Charges from +2 to −2 were calculated, in a supercell of 48 atoms whose images lie 10.7 Å apart. There, at one mean-value k-point, away from Γ, VASP relaxed 26 defect structures with PBEsol, and then, with r²SCAN+rVV10, the best at each charge that the defect held. A relaxation stops, often at its first step in the second functional, once it is predicted to gain under 4 meV more in the first or 8 meV in the second, and that gain is counted. One that runs out of steps may have up to 50 meV left. The size correction (after Kumagai and Oba) uses a static permittivity of 10.5 to 11.2 by axis, from our DFT code's perturbation theory with r²SCAN. That functional gives this crystal a direct gap of only 0.53 eV, so the permittivity is a rough one, from a coarse k-mesh that avoids the points of high symmetry.", "VASP then ran HSE06 on three of the defect's structures and on the perfect cell, with the atoms held. Those are the states that were stable in r²SCAN or might become so, and the hybrid hasn't tested any other charge. The valence-band top is the perfect cell's highest level, moved by r²SCAN's step from its k-point to the true top, and the gap of 1.0 eV is HSE06's by our DFT code. These values leave out spin–orbit coupling, which narrows the ground state's gap by 0.11 eV.", "Its levels in HSE06 aren't settled, since not every run finished soundly.", "Counting from the valence-band top, the study from r²SCAN+rVV10's energies, in the same gap, has (0/−1) not settled; (−1/−2) at 0.30 eV.", "These further numbers aren't settled. By HSE06's own states, at −1 and −2, (−1/−2) lies 0.23 eV above the valence-band top."]}, "run_times": {"this_property": ["Our DFT code, r²SCAN single point, 2 runs (6 atoms): 7 s (48 k-points) and 25 s (192 k-points) on 4 vCPUs (Intel Xeon).", "Our DFT code, r²SCAN single point with band energies, 3 runs (6 atoms, 135 k-points): from 12 s (bands at 4 k-points) to 43 s (bands at 204 k-points) on 4 vCPUs (Intel Xeon 6975P-C), summing to 71 s.", "Our DFT code, HSE06 single point with band energies (6 atoms, 100 k-points, bands at 3 k-points): 87 s on 16 vCPUs (AMD EPYC).", "Our DFT code, HSE06 single point (6 atoms, 100 k-points): 37 s on 16 vCPUs (AMD EPYC 9R45).", "Our DFT code, r²SCAN DFPT permittivity and Born charges with their ground state (6 atoms, 48 k-points): 2.8 min on 4 vCPUs (AMD EPYC 9R45).", "Our DFT code, r²SCAN DFPT Γ-point phonons with their ground state (6 atoms, 48 k-points): 9.1 min on 4 vCPUs (AMD EPYC 9R45).", "pydefect, finite-size charge corrections, 26 runs: 2 to 4 s each on 4 vCPUs, summing to 61 s.", "Its runs, timed or not, include those on the perfect crystal, and the semilocal search for the defect's structures."]}}